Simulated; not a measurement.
{"formula": "Al2(SeO3)3", "space_group": "P6_3/m", "property": "lattice thermal conductivity", "of": {"temperature_K": 600}, "method": {"name": "the phonons' Boltzmann equation with three-phonon, four-phonon and isotope scattering, and wave-like tunnelling between branches, on forces from r²SCAN", "program": "The DFT code, phono3py 4.13 and FourPhonon 1.3, with our own scripts for the force constants", "known_error": "In our test of r²SCAN near 300 K on 7 crystals with such strongly damped phonons, it was typically a factor of 1.4 from the measured value, and mostly too low."}, "notes": ["The crystal is taken as perfectly ordered, and any mixing of its elements on one kind of site, as in a solid solution, would usually lower the conductivity, and greatly if their masses differ widely.", "The conductivity is a mean over directions, for the perfect lattice as it is at 0 K, whether or not that survives to this temperature.", "The force constants were fitted to the forces in 50 randomly displaced supercells, with Born charges found by perturbation theory with r²SCAN.", "The strongest bonds set the cubic forces' share, which says little of a loosely held atom.", "The carriers' medians are weighted by the heat that each mode carries, and that of the free path needn't be the product of the other two. These medians follow whichever modes still carry the heat, so more scattering can raise them.", "The carriers' speed along a direction is only its part that way, and the figures that name no direction are of the mean.", "Branches are counted from the lowest at each wavevector.", "The phonons' mesh has 175 wavevectors, and a listed mode's share of the heat is that of all its equivalent wavevectors together. The modes nearest Γ also stand for the longer waves that the mesh misses, so their shares, and those of the lowest frequencies, depend on the mesh. The four-phonon rates are sampled at random, so the lifetime and share of a mode that is scattered mostly that way can be far off.", "Tunnelling between branches is in the conductivity, and is left out of the shares of the heat and of the medians.", "An element's sites are numbered in the order in which the structure lists them.", "Wavevectors q are in the reciprocal axes of the conventional cell.", "The remaining notes are on the crystal's structure and ground state.", "The gap in r²SCAN is typically 20 to 30% too narrow, by our tests."], "caution": "Some of these results are doubtful; see the notes after them.", "values": {"conductivity_W_per_m_K": 2.9, "conductivity_by_axis_W_per_m_K": {"a": 1.5, "b": 1.5, "c": 5.6}, "isotopically_pure_conductivity_W_per_m_K": 2.9, "conductivity_in_100_nm_grains_W_per_m_K": 2.3, "conductivity_by_axis_within_one_100_nm_grain_W_per_m_K": {"a": 1.3, "b": 1.3, "c": 4.4}, "frequency_below_which_heat_is_carried_in_100_nm_grains_cm-1": {"50%": 62, "90%": 156}, "percent_of_heat_by_the_lowest_three_branches_in_100_nm_grains": 74, "lattice_thermal_diffusivity_mm2_per_s": 1.0, "isochoric_heat_capacity_MJ_per_m3_K": 2.82, "heat_carriers": {"median_free_path_nm": 19, "median_speed_km_per_s": 2.9, "median_lifetime_ps": 5.6, "percent_of_heat_capacity_that_carries_half_the_heat": 0.65}, "heat_carriers_along_the_best_direction": {"median_speed_km_per_s": 2.9, "median_lifetime_ps": 5.2, "percent_of_heat_capacity_that_carries_half_the_heat": 0.56}, "heat_carriers_along_the_worst_direction": {"median_speed_km_per_s": 1.7, "median_lifetime_ps": 7.2, "percent_of_heat_capacity_that_carries_half_the_heat": 0.24}, "frequency_below_which_heat_is_carried_cm-1": {"50%": 56, "90%": 132}, "percent_of_heat_by_frequency_cm-1": {"0 to 20": 6, "20 to 40": 19, "40 to 60": 31, "60 to 80": 14, "80 to 100": 12, "100 to 120": 5, "120 to 140": 3, "140 to 160": 2, "160 to 180": 1, "180 to 200": 1, "over 200": 5}, "percent_of_heat_by_branch": {"1": 21, "2": 23, "3": 36, "4": 5, "5": 2, "6": 1, "7 to 84": 13}, "modes_that_carry_the_most_heat": [{"branch": 3, "at": "q = (0, 0, 1/7)", "equivalent_wavevectors": 2, "frequency_cm-1": 46, "speed_km_per_s": 6.8, "lifetime_ps": 30, "percent_of_heat": 9.5}, {"branch": 3, "at": "q = (1/5, 0, 1/7)", "equivalent_wavevectors": 12, "frequency_cm-1": 57, "speed_km_per_s": 5.6, "lifetime_ps": 5.7, "percent_of_heat": 9.3}, {"branch": 2, "at": "q = (1/5, 0, 1/7)", "equivalent_wavevectors": 12, "frequency_cm-1": 38, "speed_km_per_s": 3.0, "lifetime_ps": 12, "percent_of_heat": 5.5}, {"branch": 3, "at": "q = (1/5, 0, 2/7)", "equivalent_wavevectors": 12, "frequency_cm-1": 95, "speed_km_per_s": 5.8, "lifetime_ps": 3.5, "percent_of_heat": 4.7}, {"branch": 1, "at": "q = (1/5, 0, 1/7)", "equivalent_wavevectors": 12, "frequency_cm-1": 27, "speed_km_per_s": 2.5, "lifetime_ps": 13, "percent_of_heat": 4.5}, {"branch": 3, "at": "q = (1/5, 0, 0)", "equivalent_wavevectors": 6, "frequency_cm-1": 38, "speed_km_per_s": 3.6, "lifetime_ps": 8.0, "percent_of_heat": 3.2}, {"branch": 2, "at": "q = (1/5, 0, 0)", "equivalent_wavevectors": 6, "frequency_cm-1": 28, "speed_km_per_s": 2.7, "lifetime_ps": 12, "percent_of_heat": 3.0}, {"branch": 1, "at": "q = (1/5, 0, 0)", "equivalent_wavevectors": 6, "frequency_cm-1": 19, "speed_km_per_s": 1.8, "lifetime_ps": 26, "percent_of_heat": 2.8}], "heat_capacity_weighted_anharmonic_linewidth_percent_of_frequency": 4.6, "cubic_forces_at_classical_thermal_displacements_percent_of_harmonic": 20, "four_phonon_percent_of_heat_carrying_phonons_scattering": 18, "tunnelling_percent_of_conductivity": 18}, "structure": {"cell": {"a": 7.749, "c": 7.12}, "sites": [["Al", "4f", "1/3", "2/3", 0.0562], ["Se", "6h", 0.3119, 0.0389, 0.25], ["O", "6h", 0.1264, 0.5302, 0.25], ["O", "12i", 0.1836, 0.755, 0.5646]], "relaxed_in": "r²SCAN", "starting_structure": "a guess, made by putting other elements into another crystal's structure, and relaxing or resizing it with learned potentials"}, "ground_state": {"method": "r²SCAN", "program": "dft", "energy_above_hull_meV_per_atom": 0, "magnetic_order": "none"}, "notes_on_the_results": {"notes": ["The conductivity would be 20% higher without four-phonon scattering, and unchanged in the relaxation-time approximation.", "Our own correction for the longest sound waves, which phono3py's mesh samples poorly, gives 12% of the conductivity.", "The grains' walls are taken to scatter every phonon. The conductivity in grains includes 0.52 W/(m K) of tunnelling, which was calculated again with the walls' scattering added to the modes' widths. The values by axis within one grain include tunnelling.", "Tunnelling isn't calculated again for the mean values without four-phonon scattering and with one isotope of each element, but is held at 0.52 W/(m K).", "By the fitted force constants, the lowest optical mode at Γ is 100 cm⁻¹, with 69% of its kinetic energy on O (61% on O2), 19% on Se and 12% on Al; and the lowest mode of the waves that double the cell, at M, is 36 cm⁻¹, moving the atoms mostly perpendicular to c, with 53% of its kinetic energy on Se, 33% on O (23% on O2 and 11% on O1) and 14% on Al. Under 40 cm⁻¹ the fit can be off by tens of cm⁻¹, and can hide a weak instability. A mode can be low because its atoms are heavy, so these shares needn't show which atom is held most loosely.", "At 600 K its phonons are strongly damped. Heat then also shifts their frequencies, which is left out, and can change the value by a third or more.", "A separate calculation of its harmonic spectrum, by frozen waves, found no imaginary mode at its own wavevectors."]}, "run_times": {"this_property": ["Drawing of randomly displaced supercells: 3 s on 4 vCPUs (Intel Xeon).", "r²SCAN single point, 52 runs: from 9 s (112 atoms, 2 k-points) to 41 s (140 atoms, 2×2×2 k-mesh) on 16 vCPUs (AMD EPYC), summing to 15 min.", "r²SCAN single point, 2 runs (84 atoms, 2 k-points): 22 s each on 4 vCPUs (AMD EPYC).", "r²SCAN DFPT permittivity and Born charges with their ground state (28 atoms, 36 k-points, further k-points of its own for the field's response): 18 s on 16 vCPUs (AMD EPYC).", "phono3py and FourPhonon, phonon Boltzmann transport with three-phonon scattering and randomly sampled four-phonon processes, after a fit of force constants to given forces (28 atoms, 175 three-phonon q-points): 2.3 min on 16 vCPUs (AMD EPYC).", "Together these used 4.8 vCPU-hours."]}}